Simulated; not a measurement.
{"formula": "La2W2O9", "space_group": "P-1", "property": "point defect", "of": {"defect": "interstitial H"}, "method": {"name": "r²SCAN supercell at one k-point, searched from several starting structures in PBEsol, corrected for its size, and set against HSE06's band edges", "program": "VASP 6.6.1, with our DFT code for the band edges and the permittivity, and pydefect 0.10.1 for the correction", "known_error": "This sort of defect wasn't checked systematically, but donors' levels deeper than 0.1 eV were 0.4 eV from measured ones on average, and anion vacancies' 0.6 eV; formation energies were 0.5 eV off for Schottky and Frenkel pairs, nearly all in halides, and a like calculation of neutral oxygen vacancies was 0.8 eV off."}, "notes": ["Charges from +1 to −1 were calculated, in a supercell of 78 atoms whose images lie 9.7 Å apart. There, at one mean-value k-point, away from Γ, VASP relaxed eleven defect structures with PBEsol, and then, with r²SCAN, the best at each charge that the defect held. A relaxation stops, often at its first step in the second functional, once it is predicted to gain under 4 meV more in the first or 8 meV in the second, and that gain is counted. One that runs out of steps may have up to 50 meV left. The size correction (after Kumagai and Oba) uses a static permittivity of 15 to 39 by axis.", "The remaining notes are on the crystal's structure and ground state.", "In a wide-gap oxide of Ti, V, Nb, Ta, Mo or W, the gap in r²SCAN is typically 0 to 15% below the measured edge of absorption, by our tests."], "caution": "Some of these results are doubtful; see the notes after them.", "structure": {"cell": {"a": 7.048, "b": 7.292, "c": 7.304, "alpha": 70.42, "beta": 83.41, "gamma": 84.98}, "sites": [["La", "2i", 0.124, 0.4123, 0.2708], ["La", "2i", 0.3427, 0.8486, 0.742], ["W", "2i", 0.2219, 0.9385, 0.2711], ["W", "2i", 0.3435, 0.3543, 0.7971], ["O", "2i", 0.0091, 0.0955, 0.2288], ["O", "2i", 0.1581, 0.7459, 0.4909], ["O", "2i", 0.1545, 0.354, 0.65], ["O", "2i", 0.1818, 0.5282, 0.9038], ["O", "2i", 0.2275, 0.8181, 0.0887], ["O", "2i", 0.3127, 0.0899, 0.4166], ["O", "2i", 0.3564, 0.1973, 0.0544], ["O", "2i", 0.4786, 0.4649, 0.292], ["O", "2i", 0.4873, 0.1542, 0.7233]], "relaxed_in": "r²SCAN", "starting_structure": "a measured one from the Crystallography Open Database"}, "values": {"host_band_gap_eV": 4.49, "stable_charges": [1, 0, -1], "transition_levels": [{"charges": "+1/0", "above_valence_band_eV": 3.66, "below_conduction_band_eV": 0.83, "kind": "electron localised at the defect"}, {"charges": "0/-1", "above_valence_band_eV": null, "below_conduction_band_eV": null}], "formation_energy_with_fermi_level_at_valence_band_top_eV": {"+1": -2.55, "0": 1.1, "-1": 5.2}, "formation_energy_with_fermi_level_in_mid_gap_eV": -0.31, "growth_for_these_energies": {"favours_the_defect": "most", "chemical_potentials_from_elements_at_0_K_eV": {"H": -0.71}, "in_equilibrium_with": ["H₂ gas at 1000 K and 1 bar"]}, "unpaired_electrons": {"+1": 0, "0": 1, "-1": 0}, "capture_of_a_carrier": {"charge_before": 0, "captures": "hole", "zero_phonon_line_eV": 3.66, "relaxation_energy_eV": 0.97, "mean_phonon_energy_meV": 78, "huang_rhys_factor": 12.5, "classical_barrier_to_nonradiative_capture_eV": 1.85, "emission_peak_if_radiative_eV": 2.68, "emission_width_at_300_K_eV": 0.68}}, "ground_state": {"method": "r²SCAN", "program": "our DFT code", "energy_above_hull_meV_per_atom": 0, "magnetic_order": "none"}, "notes_on_the_results": {"notes": ["Aligned by the mean electrostatic potential, HSE06's valence-band top lies 0.69 eV below r²SCAN's, and its conduction-band bottom 0.41 eV above r²SCAN's, whose gap is 3.39 eV with the supercell's settings. These values leave out spin–orbit coupling, which narrows the ground state's gap by 0.02 eV. Unless it is said below, a deep level stays put while those edges move, so its depth changes by that edge's shift.", "At the level (+1/0) the electron is localised on a single W (one with 6 O neighbours). Its energy is taken from the orbital that it fills, in the distorted cell with that orbital empty, since r²SCAN would spread it out, and moves with the conduction-band bottom from r²SCAN to HSE06. The level (0/−1) isn't settled, since if the localised electron comes out too deep, it comes out too near the conduction band. The crossing (+1/−1) doesn't depend on that, and lies 3.88 eV above the valence-band top.", "At a charge of +1, it has 1 O at 0.98 Å. At a charge of −1, it has 1 W at 1.78 Å and 1 La at 2.33 Å. At a charge of 0 the defect has the localised electron. 69% of its orbital is on one W, with 15% in all on two O nearby. The W's 6 bonds to O, of 1.78 to 2.20 Å, lengthen by between 0.00 and 0.10 Å.", "At a charge of 0 the defect can capture a hole from the valence-band top, which frees 3.66 eV. The atoms then move, by 3.4 amu^½ Å in mass-weighted distance, and give 0.97 eV to phonons, so the emission peaks at 2.68 eV. Of that relaxation, 0.34 eV is the correction for the cell's size, mostly for the ions' polarisation beyond it. The motion and its forces are only those within the cell. By the forces that set off that motion, the phonons' mean energy is 78 meV, and so the Huang–Rhys factor is 13. That makes the band 0.65 eV wide at half its height in the cold, and 0.68 eV at 300 K. The two states' parabolas cross 1.8 eV up, which is the classical barrier to capture without light. Any error in HSE06's gap passes into these energies. Stiff modes rule the phonons' mean energy, so the Huang–Rhys factor is a lower bound. The hole is taken from its band's edge, though by this method it first traps itself in this crystal, by 0.83 eV, which would lower the zero-phonon line by as much. In our tests in GaN, this method's emission peaks were 0.15 to 0.9 eV too low.", "By this method an electron also traps itself in the perfect crystal, by 0.61 eV, so no more than the rest of its depth binds it to the defect.", "These numbers aren't settled, and are only for information. Counted from the valence-band top, the runs put the level (0/−1) at 4.10 eV.", "H₂ is taken as no richer than at 1000 K and 1 bar, and all else is at 0 K. Steam and hydrogen's other gaseous compounds are counted only as solids at 0 K, so in a crystal that hydrogen reduces easily the true formation energy is higher. With the Fermi level less than 2.55 eV above the valence-band top its energy is below zero, so it would form until it had pushed the Fermi level back.", "The charge 0 is stable by only 0.22 eV, which is within this method's error, so it may not be stable at all. Only its likeliest places were calculated, so a lower one may have been missed. Only the nearest neighbours are listed, so longer bonds may be left out. In such a compound of W, HSE06's gap may be too wide as well as too narrow, and the levels' depths err with it. The edges' error also passes into the formation energies of charged states, and of those with a shallow or localised carrier.", "Another form of this crystal is 4 meV per atom lower, so this one may be unstable to a distortion that this supercell can't hold."]}, "run_times": {"this_property": ["Our DFT code, r²SCAN single point (26 atoms, 36 k-points): 26 s on 4 vCPUs (Intel Xeon Platinum 8259CL).", "Our DFT code, HSE06 single point with band energies (26 atoms, 3×3×3 k-mesh, bands at 1 k-point): 2.2 min on 16 vCPUs (AMD EPYC).", "Our DFT code, r²SCAN single point with band energies (26 atoms, 60 k-points, bands at 4 k-points): 65 s on 4 vCPUs (Intel Xeon Platinum 8259CL).", "Our DFT code, r²SCAN DFPT Γ-point phonons, permittivity and Born charges with their ground state (26 atoms, 36 k-points, further k-points of its own for the field's response): 6 s on one H100 GPU.", "pydefect, finite-size charge corrections, 18 runs: 2 to 6 s each on 4 vCPUs (AMD EPYC), summing to 63 s.", "Its runs, timed or not, include those on the perfect crystal, and any on an element, but not those behind its hull of competing phases."]}}